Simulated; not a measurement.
{"formula": "Pd3CuAu4", "space_group": "C2/m", "property": "relaxed structure and formation energy", "method": {"name": "r²SCAN", "program": "dft", "known_error": "On alloys and other crystals with few anions or none in our tests, it missed measured formation enthalpies by 0.05 eV per atom and volumes by 1.5% on average. Its competing phases and elements may have used any of our builds. Put on one zero, their energies agreed within 0.13 meV per atom in nine of ten, but about one magnetic run in fifty ended in another state."}, "notes": ["A learned potential took the relaxation's first steps, and DFT finished it. No distortion of lower symmetry was looked for, except any that an order of spins or orbitals brings, so the crystal may be unstable against one.", "The values with spin–orbit coupling rest on a further run, with no atom moved. All the others leave it out.", "The hull is built from a list of measured and predicted phases of these elements, in the same method. Most of those were relaxed by a learned potential and then loosely by DFT, which in a few left the potential's cell as it was.", "In our tests the cohesive energies of 22 transition metals missed by 0.4 eV per atom on average, and a compound carries its elements' errors in proportion.", "The states at the Fermi level are averaged over about 0.1 eV.", "A label such as Pd1 counts that element's sites, in the structure's order.", "The formation energy is relative to fcc Pd (ferromagnetic in r²SCAN, unlike the real metal; the moments lower that metal by about 10 meV per Pd atom), fcc Cu and fcc Au.", "Our list of phases has no other structure of this formula, so none was compared."], "values": {"formation_energy_eV_per_atom": -0.104, "energy_above_hull_meV_per_atom": 18, "cohesive_energy_eV_per_atom": 3.84, "band_gap_eV": 0.0, "states_at_fermi_level_per_eV_per_atom": 0.31, "unenhanced_sommerfeld_coefficient_mJ_per_K2_per_mol_of_atoms": 0.72, "density_g_per_cm3": 15.37, "volume_Å3_per_atom": 15.81, "magnetic_order": "none", "formation_energy_with_spin_orbit_eV_per_atom": -0.114, "band_gap_with_spin_orbit_eV": 0.0, "states_at_fermi_level_with_spin_orbit_per_eV_per_atom": 0.33, "dimensions_of_bonding": 3, "is_polar": false, "nearest_neighbours_Å": {"Pd–Au": 2.75, "Cu–Au": 2.77}, "neighbours": {"Pd1": "8 Au at 2.81 Å and 4 Pd at 2.89 Å [cuboctahedron]", "Pd2": "8 Au at 2.75 to 2.85 Å, 2 Cu at 2.81 Å and 2 Pd at 2.89 Å [cuboctahedron]", "Cu": "8 Au (2 at 2.77, 2 at 2.78 and 4 at 2.81 Å) and 4 Pd at 2.81 Å [cuboctahedron]", "Au1": "5 Pd (1 at 2.75, 1 at 2.77 and 3 at 2.81 Å), 3 Cu (1 at 2.78 and 2 at 2.81 Å) and 4 Au (2 at 2.82 and 2 at 2.85 Å) [cuboctahedron]", "Au2": "1 Cu at 2.77 Å, 7 Pd at 2.79 to 2.85 Å and 4 Au (2 at 2.85 and 2 at 2.89 Å) [cuboctahedron]"}, "lowest_mixture_of_other_formulas": [{"formula": "Pd3Cu2Au3", "space_group": "Immm", "share_of_atoms": 0.5, "formation_energy_eV_per_atom": -0.138, "structure_is_from": "OQMD"}, {"formula": "Pd4Au7", "space_group": "P-1", "share_of_atoms": 0.458, "formation_energy_eV_per_atom": -0.107, "structure_is_by_analogy": true}, {"formula": "PdAu", "space_group": "I4_1/amd", "share_of_atoms": 0.042, "formation_energy_eV_per_atom": -0.111, "structure_is_from": "our own calculations"}], "energy_above_that_mixture_meV_per_atom": 18}, "structure": {"cell": {"a": 8.761, "b": 4.042, "c": 8.035, "beta": 117.27}, "sites": [["Pd", "2a", 0, 0, 0], ["Pd", "4i", 0.4988, 0, 0.2556], ["Cu", "2c", 0, 0, 0.5], ["Au", "4i", 0.2498, 0, 0.3777], ["Au", "4i", 0.2487, 0, 0.8709]], "relaxed_in": "r²SCAN", "before_relaxation": {"source": "a calculated one from the Alexandria database", "space_group": "C2/m", "cell": {"a": 8.92, "b": 4.074, "c": 8.095, "beta": 117.01}, "sites": [["Pd", "2a", 0, 0, 0], ["Pd", "4i", 0.4988, 0, 0.2558], ["Cu", "2c", 0, 0, 0.5], ["Au", "4i", 0.2493, 0, 0.3773], ["Au", "4i", 0.2488, 0, 0.8713]]}}, "notes_on_the_results": {"notes": ["No lower state came from starting with parallel spins."]}, "run_times": {"relaxation_and_ground_state": ["The learned potential PET-MAD, first guess at the structure, which DFT may not use (8 atoms): 10 s on 4 vCPUs (AMD EPYC).", "r²SCAN single point, 4 runs (8 atoms): from 13 s (288 k-points, light settings) to 23 s (288 k-points, spin-polarised, light settings) on 4 vCPUs (AMD EPYC), summing to 72 s.", "r²SCAN single point (8 atoms, 720 k-points): 13 s on 16 vCPUs (AMD EPYC).", "r²SCAN relaxation (8 atoms, 375 k-points, 6 steps): 13 s on 16 vCPUs (AMD EPYC).", "r²SCAN single point with band energies (8 atoms, 400 k-points, bands at 477 k-points): 17 s on 16 vCPUs (AMD EPYC).", "r²SCAN single point with density of states (8 atoms, 192 k-points, 1,536-point k-mesh for the density of states): 11 s on 16 vCPUs (AMD EPYC).", "r²SCAN+SOC single point with density of states (8 atoms, 192 k-points, 1,536-point k-mesh for the density of states): 45 s on 16 vCPUs (AMD EPYC).", "Together these used 32 vCPU-minutes."]}}